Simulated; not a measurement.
{"series": "the reactions of one O vacancy (at O153, a vacancy of O) in a stack of SiO₂ on Si(001) (model 3), by the reagent", "what_changes": "the reagent", "about": "These values are gathered from the members' own records, and the series may have further members that aren't given here. A pair of members is compared in the methods that have both. The methods disagree on it if two put it in opposite orders, each by more than any stated margin, and it's otherwise too close to tell if one is within that margin. Signs are counted likewise. A percentage is null where the mean size is within the margin. Agreement between methods doesn't show that they're right.", "quantities": [{"quantity": "the barrier from the start, in eV", "methods_and_checks": [{"for": ["H that leaves"], "about": "Plane-wave PAW DFT, with waves that fade out about a cutoff of 510 eV and end at 561, the one k-point (¼, ¼, ¼) and 0.01 eV of Gaussian smearing. A learned potential proposed each route, and r²SCAN and HSE06 each relaxed its ends and its elastic band, unless a member's note says otherwise. The other hybrids are single points on HSE06's path, and the other functionals on r²SCAN's. Each member has its own lowest route, so the partner atoms can differ, as well as what the series changes. A route has a start and an end. Each is this route's own local minimum, with the reactants or the products side by side, and their lowest form can lie well under it. Against 10 measured activation energies of H₂'s reaction with dangling bonds and of the H's loss, with zero-point terms, HSE06 was 0.35 eV off on average (16% of their size). That missed our marks, but beat predicting no change between like cases. The others' mean misses were: HISS 0.36 eV (17%), r²SCAN 0.39 eV (18%). At the Si and Ge of a channel, its barriers counted from H₂ in the gas were on average 0.33 eV too low (21%), and its energies to free an H atom 0.48 eV too high (18%). Some of the measured barriers count from H₂ dissolved in the oxide, which could move that first error by 0.1 eV (6%) either way. Those are all in Si, SiGe, SiC or SiO₂, and no other material's, passivant's or step's energy was checked. On SiO₂ on Si(001) (model 3): The disorder of so small a cell leaves a built-in field of about 0.5 V/nm in the film, in HSE06, which shifts its levels with depth."}, {"for": ["H₂O", "NH₃", "an H atom"], "about": "Plane-wave PAW DFT, with waves that fade out about a cutoff of 510 eV and end at 561, the one k-point (¼, ¼, ¼) and 0.01 eV of Gaussian smearing. A learned potential proposed each route, and r²SCAN and HSE06 each relaxed its ends and its elastic band, unless a member's note says otherwise. The other hybrids are single points on HSE06's path, and the other functionals on r²SCAN's. Each member has its own lowest route, so the partner atoms can differ, as well as what the series changes. A route has a start and an end. Each is this route's own local minimum, with the reactants or the products side by side, and their lowest form can lie well under it. A site alone was relaxed once from the clean stack's structure, with no search for lower forms. Against 10 measured activation energies of H₂'s reaction with dangling bonds and of the H's loss, with zero-point terms, HSE06 was 0.35 eV off on average (16% of their size). That missed our marks, but beat predicting no change between like cases. The others' mean misses were: HISS 0.36 eV (17%), r²SCAN 0.39 eV (18%). At the Si and Ge of a channel, its barriers counted from H₂ in the gas were on average 0.33 eV too low (21%), and its energies to free an H atom 0.48 eV too high (18%). Some of the measured barriers count from H₂ dissolved in the oxide, which could move that first error by 0.1 eV (6%) either way. Those are all in Si, SiGe, SiC or SiO₂, and no other material's, passivant's or step's energy was checked. On SiO₂ on Si(001) (model 3): The disorder of so small a cell leaves a built-in field of about 0.5 V/nm in the film, in HSE06, which shifts its levels with depth."}], "members": [{"member": "H that leaves", "note": "The step is Si–H–Si → Si–Si + H on a nearby anion, in a cell of charge +1.", "HSE06": 2.49, "HISS": 2.76, "r²SCAN": 2.49}, {"member": "H₂O", "note": "The step is Si–Si + H₂O → Si–OH + H–Si.", "HSE06": 1.24, "HISS": 1.13, "r²SCAN": 1.33, "r²SCAN+rVV10": 1.35, "RPBE": 1.91}, {"member": "NH₃", "note": "The step is Si–Si + NH₃ → Si–NH₂ + H–Si. In HSE06 and r²SCAN the program warned that an end may lie above its minimum, which would make the barrier from it too low. In HSE06 and r²SCAN an atom over 5 Å away moves by over 0.4 Å between the ends, so the energies may include a change in the stack itself. In r²SCAN the path passes a well of at least 0.21 eV, so it is more than one step, and only one of its tops was climbed. In r²SCAN the path dips at least 0.06 eV under its start on that side of the top, so the barrier from that dip is higher.", "HSE06": 0.96, "HISS": 0.8, "r²SCAN": 1.11, "r²SCAN+rVV10": 1.13, "RPBE": 1.67}, {"member": "an H atom", "note": "The step is Si–Si + a free H atom → Si• + H–Si, or a bridge of H. In r²SCAN the start lies under 0.03 eV below the top, and so is hardly a minimum.", "HSE06": 0.04, "HISS": 0.05, "LC-ωPBE": 0.05, "r²SCAN": 0.0, "r²SCAN+rVV10": 0.01, "RPBE": 0.03}], "agreement": {"margin": 0.05, "all methods": {"on_each_member's_sign": {"agree": 3, "disagree": 0, "too_close_to_tell": 1}, "on_each_pair's_order": {"agree": 6, "disagree": 0}}, "HISS against HSE06": {"on_each_member's_sign": {"agree": 3, "disagree": 0, "too_close_to_tell": 1}, "on_each_pair's_order": {"agree": 6, "disagree": 0}, "mean_difference": 0.0025, "mean_absolute_difference_as_percent_of_the_mean_size": 11.6, "mean_absolute_difference_in_changes_between_members_as_percent_of_their_mean_size": 18.5}, "r²SCAN against HSE06": {"on_each_member's_sign": {"agree": 3, "disagree": 0, "too_close_to_tell": 1}, "on_each_pair's_order": {"agree": 6, "disagree": 0}, "mean_difference": 0.05, "mean_absolute_difference_as_percent_of_the_mean_size": 5.9, "mean_absolute_difference_in_changes_between_members_as_percent_of_their_mean_size": 8.7}, "r²SCAN+rVV10 against HSE06": {"on_each_member's_sign": {"agree": 2, "disagree": 0, "too_close_to_tell": 1}, "on_each_pair's_order": {"agree": 3, "disagree": 0}, "mean_difference": 0.0833, "mean_absolute_difference_as_percent_of_the_mean_size": 13.8, "mean_absolute_difference_in_changes_between_members_as_percent_of_their_mean_size": 16.7}, "RPBE against HSE06": {"on_each_member's_sign": {"agree": 2, "disagree": 0, "too_close_to_tell": 1}, "on_each_pair's_order": {"agree": 3, "disagree": 0}, "mean_difference": 0.457, "mean_absolute_difference_as_percent_of_the_mean_size": 62.1, "mean_absolute_difference_in_changes_between_members_as_percent_of_their_mean_size": 60.0}}}, {"quantity": "the reverse barrier, in eV", "methods_and_checks": [{"for": ["H that leaves"], "about": "Plane-wave PAW DFT, with waves that fade out about a cutoff of 510 eV and end at 561, the one k-point (¼, ¼, ¼) and 0.01 eV of Gaussian smearing. A learned potential proposed each route, and r²SCAN and HSE06 each relaxed its ends and its elastic band, unless a member's note says otherwise. The other hybrids are single points on HSE06's path, and the other functionals on r²SCAN's. Each member has its own lowest route, so the partner atoms can differ, as well as what the series changes. A route has a start and an end. Each is this route's own local minimum, with the reactants or the products side by side, and their lowest form can lie well under it. Against 10 measured activation energies of H₂'s reaction with dangling bonds and of the H's loss, with zero-point terms, HSE06 was 0.35 eV off on average (16% of their size). That missed our marks, but beat predicting no change between like cases. The others' mean misses were: HISS 0.36 eV (17%), r²SCAN 0.39 eV (18%). At the Si and Ge of a channel, its barriers counted from H₂ in the gas were on average 0.33 eV too low (21%), and its energies to free an H atom 0.48 eV too high (18%). Some of the measured barriers count from H₂ dissolved in the oxide, which could move that first error by 0.1 eV (6%) either way. Those are all in Si, SiGe, SiC or SiO₂, and no other material's, passivant's or step's energy was checked. On SiO₂ on Si(001) (model 3): The disorder of so small a cell leaves a built-in field of about 0.5 V/nm in the film, in HSE06, which shifts its levels with depth."}, {"for": ["H₂O", "NH₃", "an H atom"], "about": "Plane-wave PAW DFT, with waves that fade out about a cutoff of 510 eV and end at 561, the one k-point (¼, ¼, ¼) and 0.01 eV of Gaussian smearing. A learned potential proposed each route, and r²SCAN and HSE06 each relaxed its ends and its elastic band, unless a member's note says otherwise. The other hybrids are single points on HSE06's path, and the other functionals on r²SCAN's. Each member has its own lowest route, so the partner atoms can differ, as well as what the series changes. A route has a start and an end. Each is this route's own local minimum, with the reactants or the products side by side, and their lowest form can lie well under it. A site alone was relaxed once from the clean stack's structure, with no search for lower forms. Against 10 measured activation energies of H₂'s reaction with dangling bonds and of the H's loss, with zero-point terms, HSE06 was 0.35 eV off on average (16% of their size). That missed our marks, but beat predicting no change between like cases. The others' mean misses were: HISS 0.36 eV (17%), r²SCAN 0.39 eV (18%). At the Si and Ge of a channel, its barriers counted from H₂ in the gas were on average 0.33 eV too low (21%), and its energies to free an H atom 0.48 eV too high (18%). Some of the measured barriers count from H₂ dissolved in the oxide, which could move that first error by 0.1 eV (6%) either way. Those are all in Si, SiGe, SiC or SiO₂, and no other material's, passivant's or step's energy was checked. On SiO₂ on Si(001) (model 3): The disorder of so small a cell leaves a built-in field of about 0.5 V/nm in the film, in HSE06, which shifts its levels with depth."}], "members": [{"member": "H that leaves", "note": "The step is Si–H–Si → Si–Si + H on a nearby anion, in a cell of charge +1.", "HSE06": 1.82, "HISS": 1.88, "r²SCAN": 1.76}, {"member": "H₂O", "note": "The step is Si–Si + H₂O → Si–OH + H–Si.", "HSE06": 3.11, "HISS": 3.39, "r²SCAN": 3.15, "r²SCAN+rVV10": 3.1, "RPBE": 2.89}, {"member": "NH₃", "note": "The step is Si–Si + NH₃ → Si–NH₂ + H–Si. In HSE06 and r²SCAN the program warned that an end may lie above its minimum, which would make the barrier from it too low. In HSE06 and r²SCAN an atom over 5 Å away moves by over 0.4 Å between the ends, so the energies may include a change in the stack itself. In r²SCAN the path passes a well of at least 0.21 eV, so it is more than one step, and only one of its tops was climbed. In r²SCAN the path dips at least 0.06 eV under its start on that side of the top, so the barrier from that dip is higher.", "HSE06": 2.2, "HISS": 2.44, "r²SCAN": 2.25, "r²SCAN+rVV10": 2.2, "RPBE": 2.05}, {"member": "an H atom", "note": "The step is Si–Si + a free H atom → Si• + H–Si, or a bridge of H. In r²SCAN the start lies under 0.03 eV below the top, and so is hardly a minimum.", "HSE06": 1.86, "HISS": 2.14, "LC-ωPBE": 2.25, "r²SCAN": 1.76, "r²SCAN+rVV10": 1.7, "RPBE": 1.26}], "agreement": {"margin": 0.05, "all methods": {"on_each_member's_sign": {"agree": 4, "disagree": 0}, "on_each_pair's_order": {"agree": 5, "disagree": 0, "too_close_to_tell": 1}}, "HISS against HSE06": {"on_each_member's_sign": {"agree": 4, "disagree": 0}, "on_each_pair's_order": {"agree": 5, "disagree": 0, "too_close_to_tell": 1}, "mean_difference": 0.215, "mean_absolute_difference_as_percent_of_the_mean_size": 9.6, "mean_absolute_difference_in_changes_between_members_as_percent_of_their_mean_size": 16.6}, "r²SCAN against HSE06": {"on_each_member's_sign": {"agree": 4, "disagree": 0}, "on_each_pair's_order": {"agree": 5, "disagree": 0, "too_close_to_tell": 1}, "mean_difference": -0.0175, "mean_absolute_difference_as_percent_of_the_mean_size": 2.8, "mean_absolute_difference_in_changes_between_members_as_percent_of_their_mean_size": 13.1}, "r²SCAN+rVV10 against HSE06": {"on_each_member's_sign": {"agree": 3, "disagree": 0}, "on_each_pair's_order": {"agree": 3, "disagree": 0}, "mean_difference": -0.0567, "mean_absolute_difference_as_percent_of_the_mean_size": 2.4, "mean_absolute_difference_in_changes_between_members_as_percent_of_their_mean_size": 12.8}, "RPBE against HSE06": {"on_each_member's_sign": {"agree": 3, "disagree": 0}, "on_each_pair's_order": {"agree": 3, "disagree": 0}, "mean_difference": -0.323, "mean_absolute_difference_as_percent_of_the_mean_size": 13.5, "mean_absolute_difference_in_changes_between_members_as_percent_of_their_mean_size": 36.0}}}, {"quantity": "the reaction energy, in eV", "methods_and_checks": [{"for": ["H that leaves"], "about": "Plane-wave PAW DFT, with waves that fade out about a cutoff of 510 eV and end at 561, the one k-point (¼, ¼, ¼) and 0.01 eV of Gaussian smearing. A learned potential proposed each route, and r²SCAN and HSE06 each relaxed its ends and its elastic band, unless a member's note says otherwise. The other hybrids are single points on HSE06's path, and the other functionals on r²SCAN's. Each member has its own lowest route, so the partner atoms can differ, as well as what the series changes. A route has a start and an end. Each is this route's own local minimum, with the reactants or the products side by side, and their lowest form can lie well under it. Against 10 measured activation energies of H₂'s reaction with dangling bonds and of the H's loss, with zero-point terms, HSE06 was 0.35 eV off on average (16% of their size). That missed our marks, but beat predicting no change between like cases. The others' mean misses were: HISS 0.36 eV (17%), r²SCAN 0.39 eV (18%). At the Si and Ge of a channel, its barriers counted from H₂ in the gas were on average 0.33 eV too low (21%), and its energies to free an H atom 0.48 eV too high (18%). Some of the measured barriers count from H₂ dissolved in the oxide, which could move that first error by 0.1 eV (6%) either way. Those are all in Si, SiGe, SiC or SiO₂, and no other material's, passivant's or step's energy was checked. On SiO₂ on Si(001) (model 3): The disorder of so small a cell leaves a built-in field of about 0.5 V/nm in the film, in HSE06, which shifts its levels with depth."}, {"for": ["H₂O", "NH₃", "an H atom"], "about": "Plane-wave PAW DFT, with waves that fade out about a cutoff of 510 eV and end at 561, the one k-point (¼, ¼, ¼) and 0.01 eV of Gaussian smearing. A learned potential proposed each route, and r²SCAN and HSE06 each relaxed its ends and its elastic band, unless a member's note says otherwise. The other hybrids are single points on HSE06's path, and the other functionals on r²SCAN's. Each member has its own lowest route, so the partner atoms can differ, as well as what the series changes. A route has a start and an end. Each is this route's own local minimum, with the reactants or the products side by side, and their lowest form can lie well under it. A site alone was relaxed once from the clean stack's structure, with no search for lower forms. Against 10 measured activation energies of H₂'s reaction with dangling bonds and of the H's loss, with zero-point terms, HSE06 was 0.35 eV off on average (16% of their size). That missed our marks, but beat predicting no change between like cases. The others' mean misses were: HISS 0.36 eV (17%), r²SCAN 0.39 eV (18%). At the Si and Ge of a channel, its barriers counted from H₂ in the gas were on average 0.33 eV too low (21%), and its energies to free an H atom 0.48 eV too high (18%). Some of the measured barriers count from H₂ dissolved in the oxide, which could move that first error by 0.1 eV (6%) either way. Those are all in Si, SiGe, SiC or SiO₂, and no other material's, passivant's or step's energy was checked. On SiO₂ on Si(001) (model 3): The disorder of so small a cell leaves a built-in field of about 0.5 V/nm in the film, in HSE06, which shifts its levels with depth."}], "members": [{"member": "H that leaves", "note": "The step is Si–H–Si → Si–Si + H on a nearby anion, in a cell of charge +1.", "HSE06": 0.67, "HISS": 0.88, "r²SCAN": 0.73}, {"member": "H₂O", "note": "The step is Si–Si + H₂O → Si–OH + H–Si.", "HSE06": -1.87, "HISS": -2.26, "r²SCAN": -1.82, "r²SCAN+rVV10": -1.75, "RPBE": -0.97}, {"member": "NH₃", "note": "The step is Si–Si + NH₃ → Si–NH₂ + H–Si. In HSE06 and r²SCAN the program warned that an end may lie above its minimum, which would make the barrier from it too low. In HSE06 and r²SCAN an atom over 5 Å away moves by over 0.4 Å between the ends, so the energies may include a change in the stack itself. In r²SCAN the path passes a well of at least 0.21 eV, so it is more than one step, and only one of its tops was climbed. In r²SCAN the path dips at least 0.06 eV under its start on that side of the top, so the barrier from that dip is higher.", "HSE06": -1.24, "HISS": -1.64, "r²SCAN": -1.13, "r²SCAN+rVV10": -1.07, "RPBE": -0.38}, {"member": "an H atom", "note": "The step is Si–Si + a free H atom → Si• + H–Si, or a bridge of H. In r²SCAN the start lies under 0.03 eV below the top, and so is hardly a minimum.", "HSE06": -1.82, "HISS": -2.09, "LC-ωPBE": -2.2, "r²SCAN": -1.76, "r²SCAN+rVV10": -1.69, "RPBE": -1.23}], "agreement": {"margin": 0.05, "all methods": {"on_each_member's_sign": {"agree": 4, "disagree": 0}, "on_each_pair's_order": {"agree": 5, "disagree": 1}}, "HISS against HSE06": {"on_each_member's_sign": {"agree": 4, "disagree": 0}, "on_each_pair's_order": {"agree": 5, "disagree": 0, "too_close_to_tell": 1}, "mean_difference": -0.212, "mean_absolute_difference_as_percent_of_the_mean_size": 22.7, "mean_absolute_difference_in_changes_between_members_as_percent_of_their_mean_size": 23.8}, "r²SCAN against HSE06": {"on_each_member's_sign": {"agree": 4, "disagree": 0}, "on_each_pair's_order": {"agree": 5, "disagree": 0, "too_close_to_tell": 1}, "mean_difference": 0.07, "mean_absolute_difference_as_percent_of_the_mean_size": 5.0, "mean_absolute_difference_in_changes_between_members_as_percent_of_their_mean_size": 2.2}, "r²SCAN+rVV10 against HSE06": {"on_each_member's_sign": {"agree": 3, "disagree": 0}, "on_each_pair's_order": {"agree": 2, "disagree": 0, "too_close_to_tell": 1}, "mean_difference": 0.14, "mean_absolute_difference_as_percent_of_the_mean_size": 8.5, "mean_absolute_difference_in_changes_between_members_as_percent_of_their_mean_size": 7.9}, "RPBE against HSE06": {"on_each_member's_sign": {"agree": 3, "disagree": 0}, "on_each_pair's_order": {"agree": 2, "disagree": 0, "too_close_to_tell": 1}, "mean_difference": 0.783, "mean_absolute_difference_as_percent_of_the_mean_size": 47.7, "mean_absolute_difference_in_changes_between_members_as_percent_of_their_mean_size": 49.2}}}, {"quantity": "the top's height over the separated reactants, with the site neutral, any molecule in the gas and any carrier at the band edge of Si, in eV", "methods_and_checks": ["Plane-wave PAW DFT, with waves that fade out about a cutoff of 510 eV and end at 561, the one k-point (¼, ¼, ¼) and 0.01 eV of Gaussian smearing. A learned potential proposed each route, and r²SCAN and HSE06 each relaxed its ends and its elastic band, unless a member's note says otherwise. The other hybrids are single points on HSE06's path, and the other functionals on r²SCAN's. Each member has its own lowest route, so the partner atoms can differ, as well as what the series changes. A route has a start and an end. Each is this route's own local minimum, with the reactants or the products side by side, and their lowest form can lie well under it. A site alone was relaxed once from the clean stack's structure, with no search for lower forms. Against 10 measured activation energies of H₂'s reaction with dangling bonds and of the H's loss, with zero-point terms, HSE06 was 0.35 eV off on average (16% of their size). That missed our marks, but beat predicting no change between like cases. The others' mean misses were: HISS 0.36 eV (17%), r²SCAN 0.39 eV (18%). At the Si and Ge of a channel, its barriers counted from H₂ in the gas were on average 0.33 eV too low (21%), and its energies to free an H atom 0.48 eV too high (18%). Some of the measured barriers count from H₂ dissolved in the oxide, which could move that first error by 0.1 eV (6%) either way. Those are all in Si, SiGe, SiC or SiO₂, and no other material's, passivant's or step's energy was checked. On SiO₂ on Si(001) (model 3): The disorder of so small a cell leaves a built-in field of about 0.5 V/nm in the film, in HSE06, which shifts its levels with depth."], "members": [{"member": "H₂O", "note": "The step is Si–Si + H₂O → Si–OH + H–Si.", "HSE06": 1.06, "HISS": 0.89, "r²SCAN": 0.96, "r²SCAN+rVV10": 0.78, "RPBE": 2.03}, {"member": "NH₃", "note": "The step is Si–Si + NH₃ → Si–NH₂ + H–Si. In HSE06 and r²SCAN the program warned that an end may lie above its minimum, which would make the barrier from it too low. In HSE06 and r²SCAN an atom over 5 Å away moves by over 0.4 Å between the ends, so the energies may include a change in the stack itself. In r²SCAN the path passes a well of at least 0.21 eV, so it is more than one step, and only one of its tops was climbed. In r²SCAN the path dips at least 0.06 eV under its start on that side of the top, so the barrier from that dip is higher.", "HSE06": 0.8, "HISS": 0.6, "r²SCAN": 0.73, "r²SCAN+rVV10": 0.51, "RPBE": 1.87}, {"member": "an H atom", "note": "The step is Si–Si + a free H atom → Si• + H–Si, or a bridge of H. In r²SCAN the start lies under 0.03 eV below the top, and so is hardly a minimum.", "HSE06": 0.06, "HISS": 0.07, "LC-ωPBE": 0.08, "r²SCAN": -0.09, "r²SCAN+rVV10": -0.16, "RPBE": 0.14}], "agreement": {"margin": 0.05, "all methods": {"on_each_member's_sign": {"agree": 2, "disagree": 1}, "on_each_pair's_order": {"agree": 3, "disagree": 0}}, "HISS against HSE06": {"on_each_member's_sign": {"agree": 3, "disagree": 0}, "on_each_pair's_order": {"agree": 3, "disagree": 0}, "mean_difference": -0.12, "mean_absolute_difference_as_percent_of_the_mean_size": 19.8, "mean_absolute_difference_in_changes_between_members_as_percent_of_their_mean_size": 21.0}, "r²SCAN against HSE06": {"on_each_member's_sign": {"agree": 2, "disagree": 1}, "on_each_pair's_order": {"agree": 3, "disagree": 0}, "mean_difference": -0.107, "mean_absolute_difference_as_percent_of_the_mean_size": 16.7, "mean_absolute_difference_in_changes_between_members_as_percent_of_their_mean_size": 8.0}, "r²SCAN+rVV10 against HSE06": {"on_each_member's_sign": {"agree": 2, "disagree": 1}, "on_each_pair's_order": {"agree": 3, "disagree": 0}, "mean_difference": -0.263, "mean_absolute_difference_as_percent_of_the_mean_size": 41.1, "mean_absolute_difference_in_changes_between_members_as_percent_of_their_mean_size": 7.0}, "RPBE against HSE06": {"on_each_member's_sign": {"agree": 3, "disagree": 0}, "on_each_pair's_order": {"agree": 3, "disagree": 0}, "mean_difference": 0.707, "mean_absolute_difference_as_percent_of_the_mean_size": 110.4, "mean_absolute_difference_in_changes_between_members_as_percent_of_their_mean_size": 99.0}}}]}